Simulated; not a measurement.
{"formula": "LaBiO3", "space_group": "Pnma", "property": "electronic permittivity and Born charges", "method": {"name": "HSE06 perturbation theory, with the ions held, on the structure from r²SCAN", "program": "dft", "known_error": "In our tests of HSE06 on 19 crystals without moments, the electronic permittivity was typically 2% from the measured one, and at worst 35% too low."}, "notes": ["The indices and the reflectance, at normal incidence, hold well below the gap and above the vibrations, and the polarisability is by Clausius and Mossotti's relation. A single permittivity is a mean over directions, and the single index and the reflectance follow from the mean electronic permittivity. The principal indices are listed lowest first, and the birefringence is their spread.", "Tensors have x along a and y in the plane of a and b, and a Born tensor is that of the atom at its site's listed position, with a row for each direction of the field. An element's sites are numbered in the structure's order.", "The structure's stability wasn't tested in HSE06.", "The values leave out spin–orbit coupling.", "The remaining notes are on the crystal's structure and ground state.", "With spin–orbit coupling a gap in r²SCAN is usually too narrow, so it needn't be nearer the real one than the gap without."], "values": {"electronic_permittivity": 4.59, "refractive_index": 2.14, "principal_refractive_indices": [2.108, 2.138, 2.178], "birefringence": 0.07, "reflectance_below_the_gap": 0.132, "electronic_polarisability_Å3_per_formula_unit": 11.2, "electronic_permittivity_tensor": [[4.44, 0, 0], [0, 4.57, 0], [0, 0, 4.75]], "born_charges_e": [{"site": "La", "mean": 4.37, "tensor": [[4.48, -0.18, 0.31], [0.04, 4.15, 0.37], [-0.01, -0.36, 4.47]]}, {"site": "Bi", "mean": 3.6, "tensor": [[3.19, 0, 0.37], [0, 3.74, 0], [0.6, 0, 3.86]]}, {"site": "O1", "mean": -2.61, "tensor": [[-1.79, 0, -0.53], [0, -2.53, 0], [-0.5, 0, -3.51]]}, {"site": "O2", "mean": -2.67, "tensor": [[-2.93, 0.49, 0.05], [0.89, -2.68, 0.4], [-0.12, 0.49, -2.41]]}]}, "structure": {"cell": {"a": 6.55, "b": 8.756, "c": 6}, "sites": [["La", "4a", 0, 0, 0], ["Bi", "4c", 0.0225, 0.25, 0.4868], ["O", "4c", 0.4345, 0.25, 0.6736], ["O", "8d", 0.1728, 0.5764, 0.6508]], "relaxed_in": "r²SCAN", "starting_structure": "a calculated one from the Alexandria database"}, "ground_state": {"method": "r²SCAN", "program": "dft", "energy_above_hull_meV_per_atom": 79, "magnetic_order": "none"}, "notes_on_the_results": {"notes": ["The remaining notes are on the crystal's structure and ground state.", "Without spin–orbit coupling, a wide gap in r²SCAN of an oxide of Bi is typically within about 10% of the measured edge of absorption."]}, "run_times": {"this_property": ["HSE06 single point (20 atoms, 8 k-points): 14 s on 16 vCPUs (AMD EPYC).", "HSE06 DFPT permittivity and Born charges with their ground state (20 atoms, 8 k-points, further k-points of its own for the field's response): 80 s on 16 vCPUs (AMD EPYC).", "Together these used 25 vCPU-minutes."]}}